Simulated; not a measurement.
{"formula": "AgMnO4", "space_group": "P2_1/c", "property": "spin–orbit splittings at the band edges", "method": {"name": "r²SCAN with spin–orbit coupling", "program": "dft", "known_error": "In our tests on 11 semiconductors with no atom heavier than tellurium, r²SCAN's split-off energies were typically 5% under the measured ones (in Carrier and Wei, arXiv:cond-mat/0403409), while its gaps are usually too narrow, and its spin splittings have had only one test against measurement (Sakano et al., arXiv:1205.3005)."}, "notes": ["The bands, and so the gap, were made self-consistent with spin–orbit coupling, with no atom moved.", "The crystal has an inversion, which with time reversal keeps every level twofold, so no band's spins are split.", "Coordinates of k are in the reciprocal axes of the conventional cell.", "The remaining notes are on the crystal's structure and ground state.", "r²SCAN puts Cu's and Ag's filled d levels too high, so such a compound's gap is typically 0.8 to 1.5 eV too narrow, and can close."], "values": {"r²SCAN_gap_without_the_coupling_eV": 0.73, "r²SCAN_gap_with_the_coupling_eV": 0.71, "valence_top_at": "near k = (0.48, 0, −0.4)", "conduction_bottom_at": "zone-boundary point k = (0.5, 0, 0)", "valence_spin_splitting_meV": 0, "valence_spin_splitting_coefficient_α_eV_Å": 0, "conduction_spin_splitting_meV": 0, "conduction_spin_splitting_coefficient_α_eV_Å": 0}, "structure": {"cell": {"a": 5.568, "b": 8.269, "c": 8.687, "beta": 126.11}, "sites": [["Ag", "4e", 0.0986, 0.0395, 0.343], ["Mn", "4e", 0.3915, 0.6884, 0.6532], ["O", "4e", 0.1973, 0.646, 0.0892], ["O", "4e", 0.23, 0.5612, 0.4826], ["O", "4e", 0.2818, 0.2264, 0.788], ["O", "4e", 0.4212, 0.6152, 0.8369]], "relaxed_in": "r²SCAN", "starting_structure": "a measured one from the Crystallography Open Database"}, "ground_state": {"method": "r²SCAN", "program": "dft", "energy_above_hull_meV_per_atom": 75, "magnetic_order": "none"}, "notes_on_the_results": {"notes": ["Without the coupling, neither edge is a threefold level that lies clear of the other bands, so no split-off energy is given."]}, "run_times": {"this_property": ["r²SCAN+SOC single point with band energies (24 atoms, 48 k-points, with a search for the band edges over many further k-points): 32 s on 16 vCPUs (AMD EPYC)."]}}